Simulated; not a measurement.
{"formula": "SrGe2P2", "space_group": "P4_2mc", "property": "refractive index and optical absorption", "method": {"name": "r²SCAN by independent particles, moved to HSE06's gap, without excitons, local fields, phonons or spin–orbit coupling", "program": "dft", "known_error": "In our tests on 54 crystals with direct gaps over 1.2 eV, it missed the refractive index measured below the gap by 3% on average, while Abbe numbers were about a quarter too high, and absorption near the edge was often only half the measured."}, "notes": ["The onsets share the error of HSE06's gap. In our tests on 150 semiconductors to which it gave 1 to 4 eV, HSE06 missed the measured gap by 0.3 eV on average, and was up to about 1 eV too narrow in ionic ones."], "caution": "Some of these results are doubtful; see the notes after them.", "structure": {"cell": {"a": 7.532, "c": 8.321}, "sites": [["Sr", "2a", 0, 0, 0], ["Sr", "2c", 0, 0.5, 0.0297], ["Ge", "4e", 0.1655, 0.5, 0.6195], ["Ge", "4e", 0.3301, 0.5, 0.3674], ["P", "8f", 0.2302, 0.2433, 0.7603]], "relaxed_in": "r²SCAN", "starting_structure": "a guess, made by putting other elements into another crystal's structure, and relaxing or resizing it with learned potentials"}, "values": {"refractive_index_at_long_wavelengths": 3.23, "electronic_permittivity": 10.4, "refractive_index_at_589_nm": 4.08, "refractive_index_at_589_nm_by_polarisation": {"across c": 4.18, "along c": 3.86}, "birefringence_at_long_wavelengths": 0.256, "birefringence_at_589_nm": 0.317, "abbe_number": null, "onset_of_direct_absorption_at_1_per_μm_eV": 2.03, "onset_above_band_gap_eV": 0.91, "onset_of_direct_absorption_at_10_per_μm_eV": 2.31, "direct_absorption_at_589_nm_per_μm": 3.4, "efficiency_of_an_ideal_solar_cell_0.5_μm_thick_by_direct_absorption_percent": 11.8}, "ground_state": {"method": "r²SCAN", "program": "dft", "energy_above_hull_meV_per_atom": 21, "magnetic_order": "none"}, "notes_on_the_results": {"notes": ["Every transition is moved up by 0.37 eV, which makes the least direct gap 1.23 eV, as in HSE06. The band gap in HSE06 is 1.12 eV, and without phonons nothing is absorbed between the two.", "The transition across r²SCAN's least direct gap, at Γ, is forbidden or nearly so: its Kane energy 2|p|²/m is under 0.01 eV. The first transition at that point whose mean Kane energy is 1 eV or more lies 1.12 eV higher.", "Direct absorption that is under 1 per μm, but can still matter in a thick piece, begins at the least direct gap of 1.23 eV.", "The polarisations' onsets lie close together: their spread, from where one reaches 1 per μm to where all do, is 0.07 eV.", "Up to 8 eV, the mean ε₂, smoothed, has a peak of 16 at 4.5 eV.", "Light of 589 nm lies above the direct gap, so the index there is the real part of a complex one, which we haven't tested and which can change fast with the wavelength. The mean index rises by 0.6774 from 656 to 486 nm, for an Abbe number of 4.5, which doesn't count, since the crystal absorbs at or near those wavelengths.", "Sunlight (AM1.5G) offers 43.8 mA/cm² above the band gap of 1.12 eV, of which a film 500 nm thick on a mirror, with no reflection at its front, absorbs 16.0 by direct transitions. With only the radiative loss of a perfect absorber with that gap, a film's efficiency would be 11.8%.", "The remaining notes are on the crystal's structure and ground state.", "At its size, the gap in r²SCAN is typically 20 to 40% too narrow, by our tests, and can be under half the real one."]}, "run_times": {"this_property": ["HSE06 single point with band energies (20 atoms, 32 k-points, bands at 2 k-points): 58 s on 16 vCPUs (AMD EPYC).", "r²SCAN single point with independent-particle optics, 2 runs (20 atoms, 5×5×5 k-mesh): 93 s (1 k-point for the optics, 50 empty bands) and 23 min (107 empty bands) on 4 vCPUs (AMD EPYC).", "Together these used 1.9 vCPU-hours."]}}